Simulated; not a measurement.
{"title": "Al(CH₃)₃(g) → Al(CH₃)₂* + CH₃*, at whichever two nearby dimer atoms give the lowest path (bare Ge and bare Ge) on Ge(001)-2×1", "sort": "dissociative adsorption", "process": "epitaxy on Ge from the vapour, or its doping, pretreatment or contamination", "equation": "Al(CH₃)₃(g) → Al(CH₃)₂* + CH₃*", "surface": "Ge(001)-2×1: rows of dimers, eight to a cell. It is clean. The site is whichever two nearby dimer atoms give the lowest path (Ge and Ge), which are bare. In the equation, * marks a group on the surface.", "molecules": ["trimethylaluminium"], "series": [{"series": "dissociative adsorption, as the reaction changes (crystal: Ge; face: (001)-2×1; cover of the other sites: none; at whichever two nearby dimer atoms give the lowest path (bare Ge and bare Ge))", "what_changes": "the reaction", "here": "Al(CH₃)₃(g) → Al(CH₃)₂* + CH₃*"}, {"series": "dissociative adsorption, as the crystal changes (reaction: Al(CH₃)₃(g) → Al(CH₃)₂* + CH₃*; face: (001)-2×1; cover of the other sites: none; site: whichever two nearby dimer atoms give the lowest path)", "what_changes": "the crystal", "here": "Ge, at whichever two nearby dimer atoms give the lowest path (bare Ge and bare Ge)"}], "method": {"slab": "The slab has 7 atomic layers, and was built at the bulk's r²SCAN+rVV10 lattice constants. Its lowest two layers are held, as is the underside's ending of H. The top's reconstruction and cover were chosen, and weren't tested against others. For this record DFT relaxed all but the 64 held atoms of the slab's 144 (Ge₁₁₂H₃₂), in a periodic cell of 16.00 by 16.00 Å at 90° (2.56 nm²) that is 27.5 Å high.", "dft": "Plane-wave PAW DFT in our DFT code, with a cutoff of 510 eV (around which the plane waves fade out), the single k-point (0.25, 0.25), Gaussian smearing of 0.02 eV and a dipole correction. Each gas is one molecule in a box, at the same cutoff. Structures were converged on r²SCAN+rVV10's own forces, to 0.03 eV/Å unless a doubt says otherwise, by our optimiser, in which a learned potential only chooses the next point. Each energy is then a single point with a search for lower electronic states, magnetic ones included. The values in HSE06-D3(BJ), rev-vdW-DF2 and RPBE are such single points on r²SCAN+rVV10's structures, and not those methods' own minima or saddles. RPBE has no dispersion term, so can put a state that dispersion binds, as it does a large adsorbed molecule, far too high.", "search": "Paths were searched with the potential PET-MAD (PET-MAD-S 1.6, learned from r²SCAN without spin), with D3(BJ) added. From 10 choices of reacting atoms it relaxed 112 poses with the bonds half made, tried to climb from 16 of them to saddles, and drove the bonds from 10 other starts, and found 14 paths, repeats included. The choices were of these sorts: the two halves go to the two atoms of one dimer; the two halves go to neighbouring atoms of two dimers in one row; the two halves go to facing atoms of two dimer rows; the two halves go to opposite ends of two neighbouring dimers. One of the lowest paths was then tried in DFT. A lower path, or another reaction altogether, may exist. Any barrier between the gas and the path's start wasn't searched for in DFT.", "zero_point_terms": "They are harmonic, from the vibrations of 19 atoms at and around the reacting bonds, with all the others held. Each is for r²SCAN+rVV10's own states, and needn't suit a method whose value is between others."}, "known_errors": ["This sort of step missed our check against measurements. Against 3 measured activation energies of hydrides' and HCl's sticking on Si(001) and Ge(001), with zero-point terms added and the lowest of our mechanisms for each, r²SCAN+rVV10 was off by 0.33 eV on average (98% of their mean size), and too low in each. On the same structures the error was 0.26 eV (77%) in HSE06-D3(BJ), 0.21 eV (62%) in rev-vdW-DF2, 0.19 eV (57%) in RPBE. An apparent activation energy of sticking is only a rough measure of the saddle's energy from the gas.", "In 94 random steps of this kind, a second search with two to four times the tries found a path more than 0.1 eV lower, or one with no barrier, in 6, where barriers averaged 1.0 eV. Six slower ones hadn't ended, and neither search can find a mechanism that wasn't among its routes.", "On our structures, mostly of non-metals, VASP's single points repeated 133 of r²SCAN+rVV10's barriers to 0.008 eV on average (1% of their mean size), and 159 reaction energies to 0.012 eV (1%). A finer k-mesh moved such values by under 0.01 eV on average (under 1%), and by 0.17 eV at most.", "Energies are electronic ones, extrapolated to no smearing, with no zero-point, thermal or entropy terms and no spin–orbit coupling. They hold for this slab and coverage, and the slab's size wasn't varied for this case."], "reacting_bonds": {"site_and_mechanism": "the two halves go to the two atoms of one dimer", "bonds_to_form": ["Al145–Ge12", "C146–Ge11"], "bonds_to_break": ["Al145–C146"]}, "outcome": "No barrier was found along this path. DFT followed it downhill to the reacted state. It starts 0.36 eV below the reactants apart, with the gas's nearest atom 3.3 Å from one of the surface's.", "values": [{"quantity": "barrier from the path's start to its end", "definition": "No saddle was found, in r²SCAN+rVV10. The other methods didn't test that.", "eV": {"r²SCAN+rVV10": 0.0}}, {"quantity": "reaction energy", "definition": "The energy of the path's end less that of the reactants apart. It's negative where the step releases energy. The product is the minimum in which this path ends, and may not be the lowest.", "eV": {"r²SCAN+rVV10": -1.94, "HSE06-D3(BJ)": -2.06, "rev-vdW-DF2": -1.54, "RPBE": -0.76}, "agreement": "The slab's 3 methods with dispersion agree on the sign, and span 0.52 eV, or 27% of r²SCAN+rVV10's value. RPBE, without dispersion, has the same sign as r²SCAN+rVV10.", "zero_point_term_to_add_eV": {"r²SCAN+rVV10": 0.08}}], "notes": ["A separate search over sites and conformers found no product of this equation alone that lies more than 0.05 eV below this path's."], "states": {"about": "All of these are r²SCAN+rVV10's, unless a key names another method. An atom's number is its place in the cell, and a bonded neighbour is any atom within about 1.3 times the sum of the covalent radii, which at a saddle can be a mere contact. Energies count from the surface before the step, with any arriving gas far away. Bader's charges are left out where their basins were doubtful, and on a slab with covalent bonds between like atoms, where their signs can mislead. Löwdin's are on another scale, and are too positive by the electrons that their orbitals miss, as their mean shows. A slab's gap and edges are those of the whole thin slab at its k-points, surface states and underside included, so they aren't the material's own. Those points omit Γ, so they can overstate even the slab's gap, and serve only to compare states. Where a molecule has no bound empty level, its LUMO is a state of its box. The dipole is the whole cell's, and is positive where its positive end is on top.", "in_order": [{"state": "the surface before the step", "is": "a minimum", "bonded_neighbours_Å": {"Ge11": "Ge27 2.44, Ge23 2.44, Ge12 2.53", "Ge12": "Ge24 2.53, Ge28 2.53, Ge11 2.53"}, "loewdin_charges_e": {"Ge11": 0.2, "Ge12": -0.09, "mean of all atoms": 0.03}, "gap_eV": {"r²SCAN+rVV10": 0.72, "HSE06-D3(BJ)": 1.07}, "band_edges_from_the_vacuum_eV": {"r²SCAN+rVV10": {"highest_filled": -5.14, "lowest_empty": -4.41}, "HSE06-D3(BJ)": {"highest_filled": -5.23, "lowest_empty": -4.15}}, "dipole_e_Å": -0.1}, {"state": "the arriving gas", "is": "a molecule of AlC₃H₉", "lengths_Å": {"Al145–C146": 1.95}, "bonded_neighbours_Å": {"Al145": "C154 1.95, C150 1.95, C146 1.95", "C146": "H148 1.09, H149 1.09, H147 1.10, Al145 1.95"}, "loewdin_charges_e": {"Al145": 1.21, "C146": -0.89, "mean of all atoms": 0.03}, "homo_lumo_gap_eV": {"r²SCAN+rVV10": 5.76, "HSE06-D3(BJ)": 6.41}}, {"state": "the path's start", "is": "no minimum, but the point from which DFT's free relaxation began, as the potential's search placed it", "energy_eV": -0.36, "lengths_Å": {"Al145–Ge12": 4.04, "C146–Ge11": 3.65, "Al145–C146": 1.96}}, {"state": "the path's end", "is": "a minimum", "energy_eV": -1.94, "lengths_Å": {"Al145–Ge12": 2.44, "C146–Ge11": 1.97, "Al145–C146": 4.71}, "bonded_neighbours_Å": {"Ge11": "C146 1.97, Ge27 2.46, Ge23 2.46, Ge12 2.51", "Ge12": "Al145 2.44, Ge24 2.46, Ge11 2.51, Ge28 2.53", "Al145": "C150 1.95, C154 1.95, Ge12 2.44", "C146": "H147 1.09, H148 1.09, H149 1.09, Ge11 1.97"}, "loewdin_charges_e": {"Ge11": 0.3, "Ge12": -0.13, "Al145": 0.9, "C146": -0.67, "mean of all atoms": 0.03}, "gap_eV": {"r²SCAN+rVV10": 0.75, "HSE06-D3(BJ)": 1.1}, "dipole_e_Å": 0.19}]}, "structures": {"about": "Positions in Å of the reacting groups and the atoms that hold them, with the vacuum along +z. The slab is periodic in its plane, so two bonded atoms may be printed a cell apart. The minima and saddles are r²SCAN+rVV10's.", "the path's start": "Ge11 8.95 8.00 14.95; Ge12 11.34 8.00 15.77; Ge23 8.08 5.87 14.13; Ge24 11.90 6.13 14.15; Ge27 8.07 10.13 14.13; Ge28 11.90 9.87 14.15; Al145 9.22 7.67 19.20; C146 7.49 7.84 18.29; H147 6.74 7.80 19.09; H148 7.33 8.80 17.78; H149 7.25 7.03 17.60; C150 10.03 9.26 20.01; H151 9.68 9.34 21.05; H152 11.12 9.21 20.06; H153 9.75 10.19 19.52; C154 9.93 5.89 19.58; H155 10.55 5.51 18.76; H156 10.55 5.88 20.48; H157 9.13 5.16 19.72", "the path's end": "Ge11 8.63 8.00 15.32; Ge12 11.14 7.93 15.46; Ge23 8.11 5.92 14.12; Ge24 11.89 6.04 14.08; Ge27 8.10 10.08 14.13; Ge28 11.89 9.91 14.07; Al145 12.53 9.08 17.10; C146 7.95 8.01 17.17; H147 8.28 7.11 17.69; H148 8.30 8.90 17.69; H149 6.86 8.02 17.14; C150 11.74 10.49 18.19; H151 11.76 10.17 19.24; H152 12.32 11.41 18.14; H153 10.71 10.72 17.94; C154 14.40 8.53 17.27; H155 14.67 7.74 16.56; H156 15.08 9.38 17.13; H157 14.58 8.15 18.28"}, "run_times": ["relaxations with the learned potential PET-MAD and D3(BJ) (144 atoms): 27 s on 8 vCPUs (AMD EPYC).", "r²SCAN+rVV10 relaxation in our DFT code, with the learned potential PET-MAD choosing the steps, 7 runs (144 to 157 atoms): 70 to 1,348 s each on 16 vCPUs (AMD EPYC, Intel Xeon).", "r²SCAN+rVV10 single point in our DFT code, with a search for lower electronic states, 9 runs (144 to 157 atoms): 153 to 1,215 s each on 16 vCPUs (AMD EPYC, AMD EPYC 9755, Intel Xeon, Intel Xeon 6975P-C).", "search for the step's paths with the learned potential PET-MAD and D3(BJ) (157 atoms): 1,363 s on 16 vCPUs (AMD EPYC).", "r²SCAN+rVV10 relaxation of a molecule in our DFT code, with the learned potential PET-MAD choosing the steps (13 atoms): 23 s on 8 vCPUs (AMD EPYC).", "r²SCAN+rVV10 single point of a molecule in our DFT code, with a search for lower electronic states (13 atoms): 24 s on 8 vCPUs (AMD EPYC).", "r²SCAN+rVV10 search for saddles and their ends in our DFT code, with the learned potential PET-MAD choosing the steps (157 atoms): 4,542 s on 16 vCPUs (Intel Xeon).", "rev-vdW-DF2 single point of a molecule in our DFT code, with a search for lower electronic states (13 atoms): 16 s on 8 vCPUs (AMD EPYC).", "RPBE single point of a molecule in our DFT code, with a search for lower electronic states (13 atoms): 10 s on 8 vCPUs (AMD EPYC).", "HSE06-D3(BJ) single point of a molecule in our DFT code, with a search for lower electronic states (13 atoms): 24 s on 8 vCPUs (AMD EPYC).", "rev-vdW-DF2 single point in our DFT code, with a search for lower electronic states, 2 runs (144 to 157 atoms): 159 to 512 s each on 16 vCPUs (AMD EPYC, Intel Xeon).", "RPBE single point in our DFT code, with a search for lower electronic states, 2 runs (144 to 157 atoms): 130 to 181 s each on 16 vCPUs (AMD EPYC).", "HSE06-D3(BJ) single point in our DFT code, with a search for lower electronic states (144 atoms): 44 s on one H200.", "HSE06-D3(BJ) single point in our DFT code, with a search for lower electronic states (157 atoms): 46 s on one H100.", "r²SCAN+rVV10 force constants by finite differences in our DFT code, 2 runs (144 to 157 atoms): 1,263 to 8,098 s each on 16 vCPUs (AMD EPYC, Intel Xeon).", "r²SCAN+rVV10 force constants by finite differences in our DFT code (13 atoms): 209 s on 8 vCPUs (AMD EPYC).", "search for the lowest product with the learned potential PET-MAD and D3(BJ) (157 atoms): 811 s on 16 vCPUs (AMD EPYC)."]}